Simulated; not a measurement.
{"formula": "YbIrIn5", "space_group": "P4/mmm", "property": "optical response and colour of a metal", "method": {"name": "r²SCAN", "program": "dft", "known_error": "In our tests on 21 metals, its reflectance near 633 nm missed the measured one by 4 percentage points in the median, but by 19 to 28 in copper, TiN and AuAl₂, and in an earlier test by 38 in VN."}, "notes": ["The spectrum is that of independent particles, without local fields or spin–orbit coupling. The free electrons' damping isn't calculated, but taken as 0.1 eV. The transitions between bands are smeared by 0.1 eV, and their lifetimes, which would smooth peaks and dips, are left out.", "A reflectance is a flat surface's at normal incidence, and the colour is that of its mirror reflection in daylight. They and ε are means over polarisations. The film is free-standing and has that mean ε, and the sunlight is AM1.5G. The sphere is far smaller than the wavelength, and a value for a range is a mean over photon energy.", "Correlation, which makes the electrons of a narrow f band heavier, is left out, so the real plasma energies are probably lower. r²SCAN misplaces the f levels of Yb, so the transitions from or to them are unreliable.", "The lowest plasmon is taken as the first energy at which ε₁ rises through zero with an ε₂ under 2, or under 5 if that zero is sharp. The strongest peak of energy loss can lie far higher. Over 8 eV ε₁ often grazes zero, so the plasmon can be many eV wide, and another zero could have counted. Its energy hasn't been tested against measurement.", "The remaining notes are on the crystal's structure and ground state.", "r²SCAN binds trivalent Yb too weakly, by about 0.6 eV for each Yb atom beyond its usual error, and divalent YbCl₂ by 0.4, in our tests against measurement. It also puts Yb's filled 4f levels too high, which narrows the gap of a compound of divalent Yb or closes it."], "values": {"unscreened_plasma_energy_of_free_electrons_eV": 4.45, "least_unscreened_plasma_energy_over_polarisations_eV": 4.09, "polarisation_of_plasmon_and_onset": "across c", "lowest_plasmon_eV": 12.39, "interband_onset_eV": null, "reflectance_percent": {"450 nm": 59, "550 nm": 56, "633 nm": 62, "650 nm": 62}, "permittivity_at_633_nm": {"ε1": -6.2, "ε2": 25}, "interband_ε2": {"0.5 eV": 51, "0.75 eV": 43, "1 eV": 33, "1.25 eV": 29, "1.5 eV": 28, "2 eV": 23, "3 eV": 13, "5 eV": 6.7}, "plasmonic_quality_−ε1/ε2_at_633_nm": 0.25, "colour_CIELAB": {"L*": 81, "a*": 4, "b*": 0, "C*": 4}, "sunlight_absorbed_by_an_opaque_piece_percent": 38, "daylight_through_a_10_nm_film_percent": 21, "width_of_hyperbolic_range_eV": 0.0, "absorption_of_a_small_sphere_in_water_um2_per_um3": {"400 to 700 nm": 15, "700 to 1350 nm": 4.6}, "mean_interband_ε2_from_800_to_2500_nm": 36}, "structure": {"cell": {"a": 4.635, "c": 7.448}, "sites": [["Yb", "1a", 0, 0, 0], ["Ir", "1b", 0, 0, 0.5], ["In", "1c", 0.5, 0.5, 0], ["In", "4i", 0, 0.5, 0.2996]], "relaxed_in": "r²SCAN", "starting_structure": "a measured one from the Crystallography Open Database"}, "ground_state": {"method": "r²SCAN", "program": "dft", "energy_above_hull_meV_per_atom": 0, "magnetic_order": "none"}, "notes_on_the_results": {"notes": ["The free electrons' plasma energy is 4.45 eV (4.6 across c and 4.1 along c). The plasmon is given for light polarised across c, where the crystal conducts best. With the transitions between bands, the lowest plasmon lies at 12.39 eV, where that polarisation's ε₁ rises through zero and ε₂, with the free electrons' part, is 0.59.", "For light polarised across c, the ε₂ of the transitions between bands is already over 1 at 0.3 eV, the lowest energy that is looked at, so no onset is given. A clear window, in which it stays under 1 just above the plasmon, is looked for only where the plasmon lies under 5 eV.", "At 633 nm, depending on the polarisation, it reflects 61% across c and 64% along c, a contrast of 4 points by the unrounded values.", "The absorption of a small sphere of it in water has no strong, clear peak between 0.5 and 5 eV, but rises to 82 μm² per μm³ by 5 eV. The sphere's plasmon needs ε₁ near −3.5 and a small ε₂.", "From 0.98 eV to 1.76 eV, ε₁ is negative for one polarisation and positive for another. But to count as hyperbolic it has to be larger in size than ε₂ in both, and no such range is 0.05 eV wide. Within that stretch it comes nearest at 1.24 eV, where ε is −6.2 + 31i across c and 8.1 + 28i along c.", "The remaining notes are on the crystal's structure and ground state.", "Spin–orbit coupling takes the ground state's density of states at the Fermi level from 0.37 to 0.49 per eV per atom."]}, "run_times": {"this_property": ["r²SCAN single point with independent-particle optics (7 atoms, 384 k-points, 56 empty bands): 17 min on 4 vCPUs (AMD EPYC)."]}}